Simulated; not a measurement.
{"formula": "NaPaGeO5", "space_group": "C2/c", "property": "Bader charges", "method": {"name": "r²SCAN, with Bader's analysis of the density", "program": "our DFT code", "known_error": "In our tests on over 100 crystals, our DFT code's and VASP's mean charges of an element differed by 0.01 e in the median, and by about 0.3 e at most, in perchlorates, where our DFT code's match a calculation with all the electrons."}, "notes": ["Sites are numbered by element in the order of the structure's list, and are given only where an element's atoms differ by 0.05 e or more.", "A Bader charge is not an oxidation state: in a salt it's usually smaller, and in an alloy it also counts how the atoms share the space.", "Our own script averages the atoms' charges, and gives any maximum of the density on a bond between two like atoms of a non-metal or metalloid to those atoms.", "The values leave out spin–orbit coupling.", "The remaining notes are on the crystal's structure and ground state.", "Few compounds of Pa have been made, so a missing competing phase is likelier than usual.", "Where empty 5f levels set the gap, that in r²SCAN can be far narrower than a hybrid functional's, and we haven't tested it against measurement.", "With spin–orbit coupling a gap in r²SCAN is usually too narrow, so it needn't be nearer the real one than the gap without."], "values": {"mean_charges_e": {"Na": 0.91, "Pa": 3.04, "Ge": 2.47, "O": -1.28}, "charges_of_unlike_sites_e": {"O1": -1.22, "O2": -1.3, "O3": -1.3}, "mean_basin_volumes_Å3": {"Na": 9.7, "Pa": 15.7, "Ge": 8.1, "O": 17.5}}, "structure": {"cell": {"a": 7.179, "b": 9.323, "c": 7.928, "beta": 114.03}, "sites": [["Na", "4e", 0, 0.3342, 0.25], ["Pa", "4a", 0, 0, 0], ["Ge", "4e", 0, 0.6778, 0.25], ["O", "4e", 0, 0.0832, 0.25], ["O", "8f", 0.1041, 0.2115, 0.631], ["O", "8f", 0.1806, 0.4382, 0.9057]], "relaxed_in": "r²SCAN", "starting_structure": "a calculated one from the Alexandria database"}, "ground_state": {"method": "r²SCAN", "program": "our DFT code", "energy_above_hull_meV_per_atom": 39, "magnetic_order": "none"}, "run_times": {"this_property": ["Our DFT code, r²SCAN single point with Bader charges (16 atoms, 160 k-points): 13 s on 16 vCPUs (AMD EPYC)."]}}